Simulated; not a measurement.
{"formula": "FeSi", "space_group": "P2_13", "property": "thermal expansion", "method": {"name": "the quasi-harmonic approximation to first order (Grüneisen's relation), by finite displacements in r²SCAN", "program": "The DFT code for the forces and stresses, with our own scripts for the phonons and their sums", "known_error": "In our test of r²SCAN on 24 metals, mostly elements, the mean coefficient near 300 K was typically 10% from the measured one, and nine in ten were within 27%."}, "notes": ["The phonons are frozen waves at one special wavevector, in a supercell of 32 atoms, with the crystal pulled and pushed by up to 0.8%.", "The modes and the stiffness are kept as at 0 K, so above 300 K a real crystal's coefficient usually rises further than these do.", "The full quasi-harmonic approximation, which lets the crystal soften as it swells and here, as a simplification, takes each frequency as a straight line in the strain, is no surer than the first order.", "In our test, a finer set of wavevectors typically moved the Grüneisen parameter of a group of modes by under 0.1, but by up to 0.4, and its mean frequency by up to 6%.", "The listed modes are at the volume of 0 K, and their Grüneisen parameters are for pressure from all sides. A single mode's is less sure than a group's, above all at a low frequency.", "Left out are defects, melting and other changes of phase, and any anharmonicity beyond the modes' shift with strain.", "The spins are held in their order of 0 K at every temperature, so the change of volume as that order is lost, as in Invar, is left out too, as is their heat capacity.", "In our test of r²SCAN on magnetic metals, the mean coefficient was 1% too high for Fe, 18% too high for Co, 19% too low for Ni (against values from memory), and 2.4 times the measured one for Cr, which is near its Néel point.", "A mean coefficient is over the directions, and at one temperature unless a range is named. The bulk moduli are Reuss's bound. Those at 0 and 300 K are the static lattice's at those temperatures' volumes, so they have only the softening that comes from swelling. The modes are grouped by frequency, and their Grüneisen parameters are weighted by heat capacity. Those, the thermal pressures and any compliances are at the volume of 0 K with zero-point motion, and the mean coefficient is the thermal pressure over three times the modulus there.", "Wavevectors q are in the reciprocal axes of the conventional cell.", "The remaining notes are on the crystal's structure and ground state.", "r²SCAN can give a metal moments that are too large, or that the real one lacks, and can choose the wrong order."], "caution": "The crystal's structure or ground state is in some doubt; see the notes after the results.", "structure": {"cell": {"a": 4.445}, "sites": [["Fe", "4a", 0.1109, 0.1109, 0.1109], ["Si", "4a", 0.4052, 0.4052, 0.4052]], "relaxed_in": "r²SCAN", "starting_structure": "a calculated one from the Materials Project"}, "values": {"mean_linear_expansion_at_300_K_1e-6_per_K": 8.4, "mean_linear_expansion_by_temperature_1e-6_per_K": {"100 K": 3.1, "200 K": 6.9, "300 K": 8.4, "400 K": 9.0, "500 K": 9.2, "700 K": 9.4, "1000 K": 9.4, "1300 K": 9.3}, "mean_linear_expansion_from_300_to_1000_K_1e-6_per_K": 9.3, "fully_quasi_harmonic_expansion_at_300_K_1e-6_per_K": 8.7, "electrons_part_of_expansion_1e-6_per_K": -0.2, "mean_gruneisen_parameter_at_300_K": 1.45, "mean_frequency_by_third_of_the_modes_cm-1": {"lowest": 180, "middle": 274, "highest": 391}, "gruneisen_parameter_by_third_of_the_modes": {"lowest": 1.2, "middle": 1.6, "highest": 1.7}, "part_of_mean_expansion_by_third_of_the_modes_1e-6_per_K": {"lowest": 2.5, "middle": 3.2, "highest": 2.8}, "thermal_pressure_at_300_K_MPa_per_K": 4.7, "zero_point_swelling_percent_of_volume": 0.64, "volume_at_300_K_Å3_per_atom": 11.09, "density_at_300_K_g_per_cm3": 6.28, "static_bulk_modulus_GPa": 192, "bulk_modulus_at_0_K_GPa": 187, "bulk_modulus_at_300_K_GPa": 184, "heat_capacity_at_constant_pressure_at_300_K_J_per_K_mol_atoms": 21.8, "specific_heat_at_300_K_J_per_g_K": 0.519, "electrons_part_of_heat_capacity_J_per_K_mol_atoms": 0.3, "calculated_wavevectors": [{"at": "q = (1/2, 1/4, 0)", "modes_as_cm-1_and_gruneisen_parameter": [[128, 1.0], [149, 0.5], [165, 0.9], [170, 1.46], [185, 1.23], [205, 1.39], [218, 1.57], [221, 1.67], [239, 1.37], [243, 1.66], [257, 1.39], [264, 1.67], [274, 1.74], [284, 1.77], [312, 1.82], [318, 1.76], [327, 1.87], [329, 1.68], [359, 1.97], [364, 1.92], [427, 1.58], [433, 1.47], [442, 1.46], [449, 1.49]]}]}, "measured": ["The measured bulk modulus is 178 GPa, by x-ray diffraction under pressure (Brazhkin et al., Journal of Experimental and Theoretical Physics Letters, 2016).", "The measured heat capacity is 24.09 J/(K·mol of atoms), at 298 K, by adiabatic calorimetry (Acker et al., Journal of Chemical Thermodynamics, 1999).", "A measured heat capacity also includes any share of the spins.", "Measured: bulk modulus 160 GPa (B20, powder, neutron diffraction).", "Measured: density 6.16 g/cm³ (X-ray).", "Measured: density 6.1 g/cm³ (cubic, 298 K).", "Measured: density 6.1 g/cm³ (300 K).", "Measured: heat capacity 49.8 J/(mol K), or 24.9 J/(K·mol of atoms) (298 K).", "Measured: heat capacity 47.8 J/(mol K) (298.16 K).", "Measured: heat capacity 49.8 J/(mol K) (298 K).", "Measured: linear thermal expansion coefficient 13 10⁻⁶/K (298 K).", "Measured: linear thermal expansion coefficient 15.7 10⁻⁶/K (polycrystal, 273 K, dilatometry).", "Measured: linear thermal expansion coefficient 12.7 10⁻⁶/K (293 to 1343 K)."], "ground_state": {"method": "r²SCAN", "program": "dft", "energy_above_hull_meV_per_atom": 0, "magnetic_order": "antiferromagnetic", "kind_of_order_is_decided_in_this_method": false}, "notes_on_the_results": {"notes": ["The wavevectors were chosen by the learned potential PET-OMat, which gives 8.1 × 10⁻⁶/K for the mean coefficient at 300 K, on a structure that the potential relaxed and DFT didn't. In our tests such a set typically missed a denser one's mean coefficient by 1%, and one time in ten by 4%.", "No mode at these wavevectors has a negative Grüneisen parameter.", "In DFT the crystal has no imaginary mode at the wavevectors that were calculated for these numbers, near the volume that zero-point motion gives it. The electrons are smeared by 0.25 eV, which can hide an instability that comes from states near the Fermi level. The crystal is stable throughout the zone in the learned potential PET-OMat, on a structure that the potential relaxed and DFT didn't.", "A separate calculation of its harmonic spectrum, by frozen waves, found no imaginary mode at its own wavevectors.", "The remaining notes are on the crystal's structure and ground state.", "The magnetic order is undecided, since the lowest states are too close to rank with confidence.", "In its magnetic order, a distortion strains the crystal by up to 1.5% and shifts atoms by up to 0.05 Å, which is averaged out in the structure that is given."]}, "run_times": {"this_property": ["The learned potential PET-OMat, relaxation, and quasi-harmonic phonons in supercells (8-atom unit cell): 55 s on 4 vCPUs (AMD EPYC).", "r²SCAN single point, 58 runs (spin-polarised): from 46 s (16 atoms, 504 k-points) to 2.0 min (32 atoms, 84 k-points) on 16 vCPUs (AMD EPYC), summing to 76 min.", "Together these used 20 vCPU-hours."]}}